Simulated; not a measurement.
{"formula": "Ba2C2At", "space_group": "C2/c", "property": "optical response and colour of a metal", "method": {"name": "r²SCAN+rVV10", "program": "dft", "known_error": "In our tests on 21 metals, its reflectance near 633 nm missed the measured one by 4 percentage points in the median, but by 19 to 28 in copper, TiN and AuAl₂, and in an earlier test by 38 in VN."}, "notes": ["The spectrum is that of independent particles, without local fields or spin–orbit coupling. The free electrons' damping isn't calculated, but taken as 0.1 eV. The transitions between bands are smeared by 0.1 eV, and their lifetimes, which would smooth peaks and dips, are left out.", "A reflectance is a flat surface's at normal incidence, and the colour is that of its mirror reflection in daylight. They and ε are means over polarisations. The film is free-standing and has that mean ε, and the sunlight is AM1.5G. The sphere is far smaller than the wavelength, and a value for a range is a mean over photon energy. The dip is the lowest clear local minimum from 390 to 750 nm, and its place is only rough.", "The lowest plasmon is taken as the first energy at which ε₁ rises through zero with an ε₂ under 2, or under 5 if that zero is sharp. The strongest peak of energy loss can lie far higher.", "The remaining notes are on the crystal's structure and ground state.", "Nearly all the compounds of At from which the hull is built are copies of like elements' compounds, so a missing competing phase is likelier than usual.", "Spin–orbit coupling, left out unless a result names it, is strong in At. In our r²SCAN tests it raised four astatides' formation energies by 0.2 eV per At atom, lowered KAtF₄'s by as much, and narrowed the astatides' gaps by up to 0.9 eV."], "values": {"unscreened_plasma_energy_of_free_electrons_eV": 2.27, "least_unscreened_plasma_energy_over_polarisations_eV": 1.28, "polarisation_of_plasmon_and_onset": "in the direction in which the crystal conducts best", "lowest_plasmon_eV": 1.85, "interband_onset_eV": null, "width_of_clear_window_above_plasmon_eV": 2.16, "reflectance_percent": {"450 nm": 8, "550 nm": 9, "633 nm": 15, "650 nm": 17}, "permittivity_at_633_nm": {"ε1": 1.2, "ε2": 2.6}, "dip_in_reflectance": {"wavelength_nm": 500, "reflectance_percent": 8}, "interband_ε2": {"0.5 eV": 6.8, "0.75 eV": 4.8, "1 eV": 2.5, "1.25 eV": 4.6, "1.5 eV": 3.5, "2 eV": 2.4, "3 eV": 1.0, "5 eV": 3.5}, "colour_CIELAB": {"L*": 38, "a*": 11, "b*": 6, "C*": 12}, "sunlight_absorbed_by_an_opaque_piece_percent": 73, "daylight_through_a_10_nm_film_percent": 81, "width_of_hyperbolic_range_eV": 1.02, "absorption_of_a_small_sphere_in_water_um2_per_um3": {"400 to 700 nm": 12, "700 to 1350 nm": 19}, "mean_interband_ε2_from_800_to_2500_nm": 4.3}, "structure": {"cell": {"a": 16.919, "b": 4.71, "c": 7.884, "beta": 100.9}, "sites": [["Ba", "8f", 0.1526, 0.1904, 0.1448], ["C", "8f", 0.231, 0.3524, 0.5271], ["At", "4e", 0, 0.7006, 0.25]], "relaxed_in": "r²SCAN+rVV10", "starting_structure": "a guess, made by putting other elements into another crystal's structure, with its cell estimated from like compounds, by learned potentials and a fit to DFT's volumes"}, "ground_state": {"method": "r²SCAN+rVV10", "program": "dft", "energy_above_hull_meV_per_atom": 0, "magnetic_order": "none"}, "notes_on_the_results": {"notes": ["The free electrons' plasma energy is 2.27 eV (2.8 along b, 2.5 along c and 1.3 perpendicular to the bc plane). The plasmon is given for light polarised in the direction in which the crystal conducts best. With the transitions between bands, the lowest plasmon lies at 1.85 eV, where that polarisation's ε₁ rises through zero and ε₂, with the free electrons' part, is 0.88.", "Up to 8 eV, the mean ε₂ of the transitions between bands has local peaks of 4.5 at 1.3 eV and 5.9 at 7.0 eV. For light polarised in the direction in which the crystal conducts best, the ε₂ of the transitions between bands is already over 1 at 0.3 eV, the lowest energy that is looked at, so no onset is given. But it falls under 1 higher up. Counting only energies below 5 eV, it stays there longest from 1.60 eV, and that stretch ends at 4.01 eV. It stays under 1 from the plasmon up to 4.01 eV, which is a clear window of 2.16 eV.", "At 633 nm, by axis, ε is 0.50 + 1.0i at 14° from b, 0.51 + 3.1i at 34° from c and 2.6 + 3.5i at 42° from a. Depending on the polarisation, the reflectance runs from 7 to 21%, a contrast of 13 points by the unrounded values.", "Between 0.5 and 5 eV, a small sphere of it in water absorbs with its most prominent peak at 1.51 eV, where its cross-section for each volume is 36 μm² per μm³ and ε is −2.9 + 1.6i for the polarisation that absorbs most. The sphere's plasmon needs ε₁ near −3.5 and a small ε₂.", "From 0.55 eV to 1.57 eV the crystal is hyperbolic: ε₁ is negative for one polarisation and positive for another, and in both larger in size than ε₂. The loss matters least at 1.48 eV, where ε is −3.3 + 1.8i along b and 7.8 + 4.9i at 4° from a. Its lower end is set by the positive ε₁, and just beyond it ε is 1.3 + 1.6i perpendicular to the bc plane. Its upper end is set by the positive ε₁, and just beyond it ε is 7.9 + 7.9i at 4° from a.", "The remaining notes are on the crystal's structure and ground state.", "The crystal's relaxation began in space group P-1 with 10 atoms in the primitive cell, and ended within 0.03 Å of the higher symmetry of space group C2/c."]}, "run_times": {"this_property": ["r²SCAN+rVV10 single point with independent-particle optics (10 atoms, 225 k-points, 103 empty bands, k·p interpolation between the k-points): 60 min on 16 vCPUs (Intel Xeon)."]}}